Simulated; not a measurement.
{"formula": "Tl2SnO3", "space_group": "Pnma", "property": "refractive index and optical absorption", "method": {"name": "r²SCAN by independent particles, moved to HSE06's gap, without excitons, local fields, phonons or spin–orbit coupling", "program": "dft", "known_error": "In our tests on 54 crystals with direct gaps over 1.2 eV, it missed the refractive index measured below the gap by 3% on average, while Abbe numbers were about a quarter too high, and absorption near the edge was often only half the measured."}, "notes": ["If p, d or f levels of Tl form a band edge, spin–orbit coupling mixes them, which can brighten a weak or forbidden transition, though not one that parity forbids, and can shrink the spread between polarisations.", "The onsets share the error of HSE06's gap. In our tests on 150 semiconductors to which it gave 1 to 4 eV, HSE06 missed the measured gap by 0.3 eV on average, and was up to about 1 eV too narrow in ionic ones.", "Coordinates of k are in the reciprocal axes of the conventional cell.", "The remaining notes are on the crystal's structure and ground state.", "The gap in r²SCAN is typically 20 to 30% too narrow, by our tests."], "caution": "Some of these results are doubtful; see the notes after them.", "values": {"refractive_index_at_long_wavelengths": 2.53, "electronic_permittivity": 6.42, "refractive_index_at_589_nm": 3.0, "refractive_index_at_589_nm_by_polarisation": {"along a": 2.63, "along b": 3.56, "along c": 2.74}, "birefringence_at_long_wavelengths": 0.307, "birefringence_at_589_nm": 0.926, "abbe_number": null, "onset_of_direct_absorption_at_1_per_μm_eV": 2.16, "onset_above_band_gap_eV": 0.4, "onset_of_direct_absorption_at_10_per_μm_eV": 2.35, "direct_absorption_at_589_nm_per_μm": 0.11, "efficiency_of_an_ideal_solar_cell_0.5_μm_thick_by_direct_absorption_percent": 15.6}, "structure": {"cell": {"a": 10.265, "b": 3.247, "c": 12.603}, "sites": [["Tl", "4c", 0.1416, 0.25, 0.1063], ["Tl", "4c", 0.2975, 0.25, 0.3469], ["Sn", "4c", 0.0348, 0.25, 0.6102], ["O", "4c", 0.049, 0.25, 0.3115], ["O", "4c", 0.2046, 0.25, 0.692], ["O", "4c", 0.3945, 0.25, 0.0123]], "relaxed_in": "r²SCAN", "starting_structure": "a calculated one from the Materials Project"}, "ground_state": {"method": "r²SCAN", "program": "dft", "energy_above_hull_meV_per_atom": 0, "magnetic_order": "none"}, "notes_on_the_results": {"notes": ["Every transition is moved up by 0.21 eV, which makes the least direct gap 1.97 eV, as in HSE06. The band gap in HSE06 is 1.76 eV, and without phonons nothing is absorbed between the two.", "The transition across r²SCAN's least direct gap, at a point near k = (0.13, 0.46, 0), is forbidden or nearly so: its Kane energy 2|p|²/m is under 0.01 eV. The first transition at that point whose mean Kane energy is 1 eV or more lies 0.45 eV higher.", "Some polarisation reaches 1 per μm at 2.15 eV, and at 2.30 eV all of them do, a spread of 0.16 eV. By axis, it is first reached at 2.30 eV along a, 2.15 eV along b and 2.25 eV along c.", "Up to 9 eV, the mean ε₂, smoothed, has peaks of 3.5 at 2.6 eV and 7.0 at 4.8 eV.", "Light of 589 nm lies above the direct gap, so the index there is the real part of a complex one, which we haven't tested and which can change fast with the wavelength. The mean index rises by 0.1552 from 656 to 486 nm, for an Abbe number of 13.0, which doesn't count, since the crystal absorbs at or near those wavelengths.", "Sunlight (AM1.5G) offers 20.7 mA/cm² above the band gap of 1.76 eV, of which a film 500 nm thick on a mirror, with no reflection at its front, absorbs 11.7 by direct transitions. With only the radiative loss of a perfect absorber with that gap, a film's efficiency would be 15.6%.", "Spin–orbit coupling, which is left out, narrows the least direct gap by 0.13 eV, and may move the onsets by as much."]}, "run_times": {"this_property": ["HSE06 single point with band energies (24 atoms, 48 k-points, bands at 6 k-points): 62 s on 32 vCPUs (AMD EPYC).", "r²SCAN single point with independent-particle optics, 2 runs (24 atoms, 60 k-points): 38 s (1 k-point for the optics, 37 empty bands) and 16 min (84 empty bands) on 4 vCPUs (AMD EPYC).", "Together these used 99 vCPU-minutes."]}}